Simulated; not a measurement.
{"material": "amorphous SiO₂/largely crystalline HfO₂ with an oxide layer of 75% In and 25% Ge", "family": "dipole layers between amorphous silica and largely crystalline hafnia", "design": {"dopant": "Ge", "codopant": "In", "share": 75}, "added_cations_1e14_per_cm2": {"Ge": 1.81, "In": 5.44}, "method": "Learned potentials made this structure. NEP89 quenched the two films, and PET-MAD relaxed them, and then, with every mass set to 25 u, melted the middle of the stack at 5000 K, held it at 3200 K for 4.5 ps, cooled it to 1400 K in 9 ps and then to 100 K, and relaxed it. r²SCAN at 500 eV (PAW, Γ point, dipole correction) then relaxed it for up to 12 steps, towards 0.12 eV/Å. Atoms tagged 0 stayed where the potentials put them, and those tagged 2 moved as one body. The undoped stacks' and crystalline oxides' values were calculated beforehand in the DFT code, with the same PAW files. A threshold shift is the vacuum step of a blank, which is the same stack with a layer of HfO₂, less this stack's.", "check_against_measurements": "This method missed its check: for six elements, differences between mean shifts were 0.32 V off, where 0.25 was allowed and predicting no change gives 0.44. That supports a large change's direction, and not its size. The other quantities are unchecked. No measured shift was compared for Ge. No measured shift was compared for In.", "limits": "There is no silicon channel, gate metal or fixed charge, and the layer was put at the interface by hand. The potentials have no explicit long-range electrostatics. PET-MAD's energies favour large dipoles more than r²SCAN's do, so it probably exaggerates differences between layers. The slab's free faces can set its gap. The melt's height is fixed by an assumed volume for each oxide, which the added thickness mostly repeats.", "note": "This is one small glass. Its step scatters from glass to glass by 0.6 to 1.2 V, depending on the layer, so only the mean of many is a prediction. A state's shares are as the DFT code divides it among the atoms, and another division would give other shares.", "zero_of_the_shifts": "The blank only adds HfO₂ to HfO₂, which should shift nothing, yet its vacuum step lies 0.26 ± 0.05 V from that of the stack with no layer, for an unknown cause. So the zero of these shifts is unsure by about that much, and those from the blank were mostly more negative than the measured ones. This layer's mean shift is negative from the blank and positive from the stack with no layer, so the calculation doesn't show which way it moves a threshold.", "threshold_shift_of_all_cells_V": {"mean": -0.143, "standard_error": 0.076, "cells": 127, "mean_from_the_stack_with_no_layer": 0.118}, "r2SCAN": {"vacuum_step_hafnia_less_silica_eV": -0.905, "slab_gap_eV": 3.137, "highest_filled_state_shares": {"O": 0.94, "Si": 0.0, "Hf": 0.05, "In": 0.01, "Ge": 0.0}, "lowest_empty_state_shares": {"O": 0.58, "Si": 0.06, "Hf": 0.03, "In": 0.3, "Ge": 0.02}, "threshold_shift_V": -0.523, "largest_force_left_eV_per_angstrom": 0.276, "dopants": {"Ge": {"effective_coordination_number": 4.77, "oxygen_bond_angstrom": 1.814, "share_of_its_oxygens_on_Si": 0.22, "share_of_its_oxygens_on_Hf": 0.67}, "In": {"effective_coordination_number": 4.82, "oxygen_bond_angstrom": 2.129, "share_of_its_oxygens_on_Si": 0.46, "share_of_its_oxygens_on_Hf": 0.5}}, "Si_O_Si_bridges": 41, "oxygens_on_one_Si": 14, "O_O_bonds": 0}, "structure_from_the_learned_potentials": {"cell_angstrom": [10.5, 10.5, 29.0], "elements": "O Si Si Si O O O Si O O O Si Si O Si O Si Si Si O Si O O Si O O O Si Si O O O O O Si O O Si O O Si O O O O Si O O Si O O O O Si O Si O O O Si Si O O Si O O O O O O O O O O O O O O O Hf O O O Hf O O O Hf O O Hf O Hf O O O O Hf O O O Hf O O Hf O O Hf Hf Hf O O O Hf O Hf O O O O O Hf Hf Hf Hf O O O Hf Hf O O Hf O O O Hf Hf Hf O Hf O O O In In O O O O O O O In In In O O O O O Ge In O Ge", "tags": "001111000001101110010001101001100011101001111100110101001111100011011110122121111112121212212111211222211221211221212212121221111222122211212221111111111111111111111", "positions_angstrom": [[3.377, 3.662, 5.854], [4.443, 4.417, 6.838], [7.162, 6.584, 9.048], [6.197, 10.218, 12.342], [8.923, 7.103, 12.159], [2.302, 7.5, 12.035], [4.053, 10.207, 8.303], [3.452, 9.07, 7.3], [10.32, 10.194, 5.668], [0.429, 7.787, 6.951], [9.6, 4.135, 7.166], [2.976, 0.414, 9.478], [7.457, 1.429, 9.999], [0.727, 4.237, 5.21], [0.095, 4.272, 13.855], [6.526, 0.469, 10.912], [1.732, 8.601, 10.944], [1.226, 7.245, 8.3], [0.24, 4.218, 8.284], [3.242, 6.96, 14.258], [5.361, 7.169, 6.783], [0.87, 9.965, 8.123], [9.397, 2.346, 5.177], [8.195, 8.261, 11.36], [1.381, 1.064, 9.564], [4.699, 8.564, 6.396], [6.757, 8.645, 12.118], [9.644, 3.925, 5.579], [10.428, 0.563, 8.798], [0.892, 9.613, 11.815], [10.334, 1.498, 11.57], [4.219, 6.012, 6.715], [7.773, 5.666, 7.81], [6.551, 6.678, 5.791], [9.749, 2.939, 11.133], [6.359, 2.246, 9.07], [10.251, 3.608, 9.734], [0.819, 9.331, 6.623], [4.657, 9.868, 12.668], [2.749, 7.837, 8.138], [1.814, 3.294, 6.057], [8.018, 7.786, 9.792], [9.085, 8.074, 15.92], [3.041, 1.792, 18.098], [0.638, 7.765, 14.184], [1.783, 6.851, 13.508], [6.019, 4.172, 6.446], [0.948, 5.666, 8.396], [10.157, 0.014, 12.229], [8.852, 0.67, 9.432], [9.992, 1.498, 7.544], [1.266, 5.339, 13.377], [1.41, 1.772, 5.647], [4.862, 2.938, 9.472], [2.364, 9.515, 6.172], [7.235, 5.285, 6.3], [2.928, 9.548, 10.396], [3.838, 1.732, 9.84], [0.863, 7.834, 9.799], [7.522, 7.925, 16.374], [5.877, 5.051, 11.477], [4.112, 3.984, 8.363], [5.928, 7.349, 8.31], [10.37, 1.303, 5.963], [6.825, 5.541, 10.233], [6.688, 4.598, 12.829], [1.483, 3.366, 7.655], [8.914, 9.713, 11.558], [0.724, 3.003, 14.597], [4.852, 6.201, 11.852], [5.102, 3.738, 10.86], [8.346, 4.826, 5.184], [3.361, 4.48, 18.247], [3.411, 5.344, 22.006], [10.41, 0.093, 22.002], [8.674, 1.43, 20.154], [6.91, 7.872, 21.815], [5.311, 3.932, 19.678], [5.106, 0.694, 16.46], [3.371, 8.22, 19.652], [5.484, 9.152, 18.89], [1.585, 1.481, 20.182], [1.246, 0.068, 16.208], [10.411, 3.87, 23.391], [8.858, 0.347, 16.373], [8.659, 2.577, 23.762], [8.482, 3.938, 19.807], [1.66, 1.207, 22.285], [10.492, 9.469, 18.132], [5.16, 7.829, 23.771], [3.411, 3.869, 23.388], [7.26, 1.595, 17.927], [5.162, 1.206, 22.285], [6.159, 2.911, 15.092], [1.763, 6.849, 20.049], [8.108, 2.591, 11.024], [3.409, 2.618, 21.802], [8.898, 0.343, 18.39], [6.839, 0.628, 13.522], [1.664, 5.017, 23.822], [3.41, 0.091, 21.999], [8.66, 6.462, 22.302], [1.66, 2.576, 23.756], [3.796, 7.042, 18.076], [10.354, 1.33, 15.335], [8.661, 10.273, 23.819], [10.411, 5.346, 22.01], [6.946, 8.065, 19.742], [10.409, 9.126, 23.398], [1.731, 0.378, 18.375], [1.589, 4.005, 19.957], [5.16, 2.575, 23.757], [10.403, 2.622, 21.804], [8.692, 5.421, 18.485], [5.161, 5.016, 23.821], [10.469, 8.152, 19.703], [10.401, 7.873, 21.816], [8.658, 7.83, 23.777], [10.46, 1.611, 18.131], [6.909, 2.62, 21.802], [10.263, 6.833, 18.231], [8.66, 1.21, 22.288], [6.8, 2.567, 19.691], [5.163, 6.458, 22.299], [6.912, 3.869, 23.39], [8.55, 9.257, 19.681], [5.172, 1.469, 20.2], [10.127, 0.126, 13.805], [6.98, 1.146, 15.899], [3.41, 9.125, 23.394], [6.912, 5.345, 22.007], [1.662, 10.272, 23.816], [10.417, 2.948, 19.693], [5.159, 10.272, 23.817], [1.658, 7.83, 23.769], [8.662, 5.018, 23.823], [5.086, 5.432, 18.364], [3.358, 2.895, 19.644], [6.911, 9.124, 23.397], [10.289, 4.292, 18.055], [1.661, 6.459, 22.299], [6.911, 0.092, 22.002], [3.408, 7.87, 21.814], [8.555, 6.671, 20.163], [1.53, 5.498, 18.323], [7.342, 2.705, 13.268], [6.947, 4.709, 17.564], [1.701, 9.338, 19.919], [9.867, 3.895, 12.401], [1.837, 6.831, 16.512], [9.445, 5.037, 14.703], [8.584, 2.235, 14.821], [6.794, 9.355, 16.509], [0.61, 8.573, 16.236], [9.101, 6.951, 14.134], [4.511, 7.888, 12.801], [4.717, 5.652, 16.229], [3.247, 9.543, 18.011], [7.078, 6.872, 15.159], [4.43, 8.508, 15.875], [5.278, 6.734, 20.095], [3.577, 7.012, 16.171], [6.48, 4.862, 15.43], [7.347, 7.206, 17.854], [4.887, 9.652, 17.189]]}, "structure_after_r2SCAN": {"cell_angstrom": [10.5, 10.5, 29.0], "elements": "O Si Si Si O O O Si O O O Si Si O Si O Si Si Si O Si O O Si O O O Si Si O O O O O Si O O Si O O Si O O O O Si O O Si O O O O Si O Si O O O Si Si O O Si O O O O O O O O O O O O O O O Hf O O O Hf O O O Hf O O Hf O Hf O O O O Hf O O O Hf O O Hf O O Hf Hf Hf O O O Hf O Hf O O O O O Hf Hf Hf Hf O O O Hf Hf O O Hf O O O Hf Hf Hf O Hf O O O In In O O O O O O O In In In O O O O O Ge In O Ge", "tags": "001111000001101110010001101001100011101001111100110101001111100011011110122121111112121212212111211222211221211221212212121221111222122211212221111111111111111111111", "positions_angstrom": [[3.377, 3.662, 5.854], [4.443, 4.417, 6.838], [7.182, 6.608, 9.014], [6.336, 10.045, 12.232], [9.1, 6.929, 11.818], [2.204, 7.318, 11.829], [4.053, 10.207, 8.303], [3.452, 9.07, 7.3], [10.32, 10.194, 5.668], [0.429, 7.787, 6.951], [9.6, 4.135, 7.166], [2.996, 0.416, 9.483], [7.43, 1.355, 9.912], [0.727, 4.237, 5.21], [0.015, 4.199, 13.811], [6.548, 0.334, 10.8], [1.776, 8.592, 10.929], [1.226, 7.245, 8.3], [0.24, 4.218, 8.284], [3.088, 6.758, 14.087], [5.361, 7.169, 6.783], [0.87, 9.965, 8.123], [9.397, 2.346, 5.177], [8.415, 8.2, 11.149], [1.415, 1.076, 9.522], [4.699, 8.564, 6.396], [7.07, 8.565, 12.04], [9.644, 3.925, 5.579], [10.428, 0.563, 8.798], [1.101, 9.636, 11.945], [10.378, 1.449, 11.41], [4.219, 6.012, 6.715], [7.773, 5.666, 7.81], [6.551, 6.678, 5.791], [9.722, 2.873, 11.072], [6.333, 2.223, 9.038], [10.234, 3.622, 9.729], [0.819, 9.331, 6.623], [4.868, 9.599, 12.682], [2.749, 7.837, 8.138], [1.814, 3.294, 6.057], [8.124, 7.813, 9.588], [8.833, 7.892, 15.548], [2.845, 1.653, 17.745], [0.511, 7.629, 13.92], [1.685, 6.72, 13.252], [6.019, 4.172, 6.446], [0.948, 5.666, 8.396], [10.279, -0.014, 12.151], [8.82, 0.63, 9.351], [9.992, 1.498, 7.544], [1.148, 5.198, 13.179], [1.41, 1.772, 5.647], [4.866, 2.947, 9.474], [2.364, 9.515, 6.172], [7.235, 5.285, 6.3], [2.957, 9.553, 10.376], [3.855, 1.74, 9.863], [0.832, 7.925, 9.751], [7.276, 7.803, 16.0], [5.903, 5.102, 11.485], [4.112, 3.984, 8.363], [5.928, 7.349, 8.31], [10.37, 1.303, 5.963], [6.829, 5.646, 10.253], [6.801, 4.598, 12.782], [1.483, 3.366, 7.655], [9.213, 9.597, 11.308], [0.64, 2.956, 14.582], [4.933, 6.22, 12.03], [5.152, 3.789, 10.832], [8.346, 4.826, 5.184], [3.179, 4.363, 17.945], [3.226, 5.183, 21.644], [10.224, -0.068, 21.641], [8.527, 1.266, 19.791], [6.724, 7.711, 21.454], [5.158, 3.759, 19.298], [4.893, 0.568, 16.125], [3.176, 8.056, 19.328], [5.348, 9.014, 18.538], [1.352, 1.311, 19.81], [1.11, -0.096, 15.925], [10.225, 3.709, 23.03], [8.648, 0.124, 16.045], [8.474, 2.416, 23.402], [8.285, 3.766, 19.41], [1.475, 1.046, 21.924], [10.297, 9.304, 17.793], [4.974, 7.668, 23.41], [3.226, 3.708, 23.027], [7.055, 1.389, 17.617], [4.977, 1.045, 21.924], [5.954, 2.714, 14.678], [1.582, 6.684, 19.692], [8.085, 2.504, 10.951], [3.224, 2.457, 21.441], [8.691, 0.153, 18.044], [6.987, 0.524, 13.36], [1.479, 4.856, 23.461], [3.225, -0.07, 21.638], [8.475, 6.301, 21.941], [1.474, 2.415, 23.395], [3.661, 6.904, 17.75], [10.207, 1.321, 15.323], [8.475, 10.112, 23.458], [10.226, 5.185, 21.649], [6.766, 7.878, 19.393], [10.224, 8.965, 23.037], [1.572, 0.201, 18.021], [1.384, 3.832, 19.604], [4.975, 2.414, 23.396], [10.218, 2.461, 21.443], [8.499, 5.234, 18.081], [4.976, 4.855, 23.46], [10.268, 7.983, 19.352], [10.216, 7.712, 21.455], [8.472, 7.669, 23.416], [10.258, 1.453, 17.682], [6.724, 2.459, 21.442], [10.039, 6.663, 17.9], [8.474, 1.049, 21.927], [6.609, 2.38, 19.349], [4.977, 6.297, 21.938], [6.726, 3.708, 23.029], [8.358, 9.079, 19.34], [4.976, 1.302, 19.843], [9.987, 0.234, 13.672], [6.781, 1.003, 15.573], [3.225, 8.964, 23.033], [6.727, 5.184, 21.646], [1.476, 10.111, 23.455], [10.219, 2.766, 19.321], [4.974, 10.111, 23.456], [1.472, 7.669, 23.408], [8.477, 4.857, 23.462], [4.929, 5.275, 18.02], [3.177, 2.748, 19.286], [6.725, 8.963, 23.036], [10.105, 4.108, 17.687], [1.475, 6.298, 21.938], [6.726, -0.069, 21.641], [3.223, 7.709, 21.453], [8.34, 6.482, 19.785], [1.315, 5.33, 17.996], [7.454, 2.638, 13.124], [6.765, 4.557, 17.133], [1.51, 9.162, 19.565], [9.691, 3.72, 12.428], [1.614, 6.714, 16.293], [9.384, 5.014, 14.642], [8.456, 2.303, 14.879], [6.567, 9.236, 16.14], [0.372, 8.449, 15.884], [8.946, 6.784, 13.78], [4.88, 7.721, 13.385], [4.527, 5.489, 15.918], [3.097, 9.385, 17.682], [6.708, 6.871, 14.712], [4.261, 8.32, 15.564], [5.099, 6.566, 19.75], [3.341, 6.828, 15.922], [6.227, 4.69, 15.033], [7.114, 7.051, 17.458], [4.723, 9.529, 16.868]]}, "run_times": ["melt and quench of 2 cells with the learned potential PET-MAD, 64 runs (165 atoms): 2,403 to 6,592 s each on 4 vCPUs (AMD EPYC, Intel Xeon).", "r²SCAN relaxation, 128 runs (165 atoms): 144 to 1,420 s each on 16 vCPUs (AMD EPYC, Intel Xeon).", "HSE06 single point, 4 runs (165 atoms): 436 to 690 s each on 16 vCPUs (AMD EPYC, Intel Xeon)."]}